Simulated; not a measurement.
{"formula": "TmRhSn", "space_group": "P-62m", "property": "surface energy and work function", "of": {"face": "(1 1 -2 0)", "terminations": ["2 Sn, with 3 Rh at 1.00 Å beneath it as cut", "Sn, with 2 Tm at 0.49 Å beneath it as cut"]}, "method": {"name": "r²SCAN on a slab", "program": "our DFT code", "known_error": "In our r²SCAN tests, work functions were 0.2 eV too low on average and up to 0.7 (37 faces of 16 crystals), and five elements' mean surface energies within 21% of measurement; compounds' are untested."}, "notes": ["The surface stress is rough: in our test on one face of a metal, it went from 0.8 to 1.9 N/m with the mesh and the thickness.", "The cut breaks 20.7 Tm–Sn (3.11 to 3.25 Å), 10.4 Tm–Rh (2.95 to 3.04 Å) and 8.3 Rh–Sn (2.80 Å) bonds per nm², for the two new faces together.", "The slab's two sides differ, so its energy and stress are their means, and any pair of numbers is in the order of the terminations.", "The slab is bare and stoichiometric. A learned potential (PET-OMat) chose its cut and starting positions, from which r²SCAN relaxed it, with its middle held. A reconstruction may have been missed, and no other thickness was tried.", "The values leave out spin–orbit coupling.", "The remaining notes are on the crystal's structure and ground state.", "Tm is calculated as trivalent, with its 4f electrons held in the core, so their moment and levels are left out. Its PAW file is pslibrary's, regenerated with an added f projector that was set by agreement with VASP.", "The ground state's values with spin–orbit coupling are our DFT code's without it, plus the changes that VASP finds in r²SCAN, since our DFT code can't add it with our PAW files that hold 4f electrons in the core."], "caution": "The crystal's structure or ground state is in some doubt; see the notes after the results.", "structure": {"cell": {"a": 7.55, "c": 3.685}, "sites": [["Tm", "3f", 0.4024, 0, 0], ["Rh", "1a", 0, 0, 0], ["Rh", "2d", "1/3", "2/3", 0.5], ["Sn", "3g", 0.7337, 0, 0.5]], "relaxed_in": "r²SCAN", "starting_structure": "a measured one from the Crystallography Open Database", "slab": {"atoms": 27, "thickness_A": 11.3, "surface_cell": {"a": 3.69, "b": 13.08, "gamma": 90.0}}}, "values": {"mean_surface_energy_J_per_m2": 1.5, "work_function_eV": [4.19, 3.66], "mean_tensile_surface_stress_averaged_over_directions_N_per_m": 1.6, "outer_atoms_move_out_from_slab_middle_A": [{"Sn": -0.03}, {"Sn": 0.01}]}, "ground_state": {"method": "r²SCAN", "program": "our DFT code", "energy_above_hull_meV_per_atom": 0, "magnetic_order_without_4f_moments": "none"}, "notes_on_the_results": {"notes": ["Another cut of this face gives 1.49 J/m², as the mean of its two sides.", "The remaining notes are on the crystal's structure and ground state.", "Learned potentials relaxed some other structures of this formula and put them higher, and DFT didn't calculate them, so one may still be lower."]}, "run_times": {"this_property": ["The learned potential PET-OMat, first guess at the structure, which DFT may not use (9 atoms): 10 s on 4 vCPUs (Intel Xeon).", "The learned potential PET-OMat, screening and relaxations of candidate slabs, 3 runs (at most 112 atoms): from 44 s (1 face) to 3.0 min (10 faces) on 16 vCPUs, summing to 4.7 min.", "Our DFT code, r²SCAN relaxation in a fixed cell, 4 runs (cell with vacuum): from 35 s to 1.7 min (both of those: 27 atoms, 30 k-points, 6 steps) on 16 vCPUs, summing to 4.6 min.", "Our DFT code, r²SCAN relaxation in a fixed cell (18 atoms, 50 k-points, cell with vacuum, 5 steps): 2.6 min on 4 vCPUs (Intel Xeon).", "Our DFT code, r²SCAN single point, 5 runs: from 44 s (36 atoms, 60 k-points, cell with vacuum) to 2.4 min (36 atoms, 49 k-points, cell with vacuum) on 16 vCPUs, summing to 7.1 min.", "Our DFT code, r²SCAN single point, 4 runs: from 2.0 min (18 atoms, 120 k-points, cell with vacuum) to 4.5 min (9 atoms, 1,350 k-points) on 4 vCPUs (Intel Xeon), summing to 11 min.", "Together these used 5.3 vCPU-hours.", "These runs were for 5 cuts of its faces together."]}}